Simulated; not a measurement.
{"formula": "LiSe2Br6", "space_group": "C2/m", "property": "relaxed structure and formation energy", "method": {"name": "r²SCAN+rVV10", "program": "dft", "known_error": "On crystals of molecules or chains in our tests, it missed measured formation enthalpies by 0.07 eV per atom and volumes by 3% on average. Its competing phases and elements may have used any of our builds. Put on one zero, their energies agreed within 0.13 meV per atom in nine of ten, but about one magnetic run in fifty ended in another state."}, "notes": ["The hull is built from a list of measured and predicted phases of these elements, in the same method. Most of those were relaxed by a learned potential and then loosely by DFT, which in a few left the potential's cell as it was.", "The states at the Fermi level are averaged over about 0.1 eV.", "A label such as Br1 counts that element's sites, in the structure's order.", "The formation energy is relative to bcc Li, trigonal Se and solid Br₂."], "caution": "Some of these results are doubtful; see the notes after them.", "structure": {"cell": {"a": 17, "b": 3.639, "c": 8.608, "beta": 101.7}, "sites": [["Li", "2a", 0, 0, 0], ["Se", "4i", 0.3984, 0, 0.3344], ["Br", "4i", 0.2593, 0, 0.3028], ["Br", "4i", 0.3936, 0, 0.0282], ["Br", "4i", 0.4252, 0, 0.6365]], "relaxed_in": "r²SCAN+rVV10", "before_relaxation": {"source": "a calculated one from the Alexandria database", "space_group": "P-1", "cell": {"a": 3.773, "b": 8.882, "c": 10.032, "alpha": 72.52, "beta": 89.44, "gamma": 89.35}, "sites": [["Li", "1a", 0, 0, 0], ["Se", "2i", 0.4942, 0.3162, 0.1764], ["Br", "2i", 0.487, 0.2563, 0.422], ["Br", "2i", 0.4942, 0.6143, 0.1289], ["Br", "2i", 0.4959, 0.0144, 0.1808]]}}, "values": {"formation_energy_eV_per_atom": -0.434, "energy_above_hull_meV_per_atom": 63, "cohesive_energy_eV_per_atom": 2.2, "band_gap_eV": 0.0, "states_at_fermi_level_per_eV_per_atom": 0.18, "unenhanced_sommerfeld_coefficient_mJ_per_K2_per_mol_of_atoms": 0.42, "density_g_per_cm3": 4.1, "volume_Å3_per_atom": 28.97, "magnetic_order": "none", "dimensions_of_bonding": 1, "is_polar": false, "nearest_neighbours_Å": {"Se–Br": 2.32, "Li–Br": 2.61}, "neighbours": {"Li": "4 Br at 2.61 Å [LiBr₄ square]", "Se": "4 Br (3 at 2.32 to 2.62 and 1 at 2.96 Å)", "Br1": "1 Se at 2.32 Å", "Br2": "2 Li at 2.61 Å and 1 Se at 2.62 Å", "Br3": "2 Se at 2.55 and 2.96 Å (93° apart)"}, "shortest_distances_of_other_pairs_Å": {"Li–Li": 3.64}, "lowest_mixture_of_other_formulas": [{"formula": "Li2SeBr6", "space_group": "R-3", "share_of_atoms": 0.5, "formation_energy_eV_per_atom": -0.865, "structure_is_from": "our own calculations"}, {"formula": "SeBr4", "space_group": "C2/c", "share_of_atoms": 0.417, "formation_energy_eV_per_atom": -0.154, "structure_is_by_analogy": true}, {"formula": "Se", "share_of_atoms": 0.083}], "energy_above_that_mixture_meV_per_atom": 63}, "notes_on_the_results": {"notes": ["DFT reaches this structure both by itself and after a learned potential has taken the relaxation's first steps. No distortion of lower symmetry was looked for, except any that an order of spins or orbitals brings, so the crystal may be unstable against one.", "The crystal's relaxation began in space group P-1 with 9 atoms in the primitive cell, and ended within 0.03 Å of the higher symmetry of space group C2/m.", "Through its 4 Br, Li shares edges with 2 Li, and corners with 4 Se. Through its 4 Br, Se shares an edge with 1 Se, and corners with 2 Li.", "The strongest bonds, judged by their lengths, form chains, and the shortest contact between those is Se–Br at 2.96 Å.", "No other structure of this formula was found to lie lower.", "No moments survive from a start with parallel spins.", "In our runs, under 1% of the halogen-rich crystals that began from a measured structure were metals without moments. So the real crystal may distort, split its valences or take moments, and have a gap, though HSE06 seldom opened one in such a metal's own structure."]}, "run_times": {"relaxation_and_ground_state": ["The learned potential PET-MAD, first guess at the structure, which DFT may not use (9 atoms): 14 s on 4 vCPUs (AMD EPYC).", "r²SCAN+rVV10 single point, 2 runs (9 atoms): 12 s (72 k-points, light settings) and 16 s (36 k-points, spin-polarised) on 4 vCPUs (Intel Xeon).", "r²SCAN+rVV10 single point, 2 runs (9 atoms, spin-polarised): 7 s (36 k-points) and 7 s (72 k-points, light settings) on 16 vCPUs (Intel Xeon).", "r²SCAN+rVV10 relaxation, 8 runs (9 atoms): from 5 s (72 k-points, 2 steps) to 78 s (144 k-points, spin-polarised, 15 steps) on 16 vCPUs (Intel Xeon), summing to 4.8 min.", "r²SCAN+rVV10 single point with band energies (9 atoms, 192 k-points, bands at 469 k-points): 19 s on 16 vCPUs (Intel Xeon).", "Together these used 89 vCPU-minutes."]}}